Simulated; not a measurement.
{"formula": "Hf5SnGe2", "space_group": "I4/mcm", "property": "electric field gradients and quadrupole couplings", "method": {"name": "r²SCAN", "program": "dft", "known_error": "In our tests on 74 crystals, 83 quadrupole couplings of various elements lay typically 10% from the measured ones, and within 25% four times in five, though small ones can be far off."}, "notes": ["The gradients are for atoms at rest. Vzz is the tensor's principal value of largest size. A coupling is the size of eQVzz/h, for the isotope's tabulated quadrupole moment Q (Stone, IAEA, INDC(NDS)-0833, 2021). A site's number counts its element's sites in the structure's order.", "Spin–orbit coupling is left out, which can move the gradients at and beside Hf and Sn. In our tests it moved some heavy elements' by next to nothing, and Bi's in Bi₂Se₃ by over half."], "caution": "Some of these results are doubtful; see the notes after them.", "values": {"sites": {"Hf1": {"Vzz_1e21_V_per_m2": 20.4, "asymmetry": 0.0, "isotope": "177Hf", "quadrupole_coupling_size_MHz": 1665, "highest_NQR_line_MHz": 357}, "Hf2": {"Vzz_1e21_V_per_m2": -5.51, "asymmetry": 0.87, "isotope": "177Hf", "quadrupole_coupling_size_MHz": 449, "highest_NQR_line_MHz": 88.5}, "Sn": {"Vzz_1e21_V_per_m2": 3.74, "asymmetry": 0.0}, "Ge": {"Vzz_1e21_V_per_m2": 7.52, "asymmetry": 0.6, "Vzz_axis": "at right angles to c (towards a neighbouring Ge)", "isotope": "73Ge", "quadrupole_coupling_size_MHz": 35.6, "highest_NQR_line_MHz": 5.76}}}, "structure": {"cell": {"a": 7.114, "c": 12.57}, "sites": [["Hf", "4c", 0, 0, 0], ["Hf", "16l", 0.156, 0.656, 0.1484], ["Sn", "4a", 0, 0, 0.25], ["Ge", "8h", 0.3588, 0.8588, 0]], "relaxed_in": "r²SCAN", "starting_structure": "a calculated one from the Alexandria database"}, "ground_state": {"method": "r²SCAN", "program": "dft", "energy_above_hull_meV_per_atom": 52, "magnetic_order": "none"}, "notes_on_the_results": {"notes": ["By Löwdin's projections, Ge's p orbital along the axis of Vzz holds 0.94 electrons, and the two across it 1.10 each on average. These counts move charge from anions to cations, so they compare only between sites with like neighbours, and to about 0.03 electron. In our tests an imbalance of under 0.2 electron followed the gradient poorly.", "At Hf1, Hf2 and Sn, a coarser mesh of k-points may change the gradient by up to a quarter, or by 0.04 × 10²¹ V/m² where it is small.", "Where the asymmetry is near 1, Vzz's sign and axis say little."]}, "run_times": {"this_property": ["r²SCAN single point with electric field gradients (16 atoms, 600 k-points): 39 s on 16 vCPUs (Intel Xeon).", "r²SCAN single point with electric field gradients (16 atoms, 288 k-points): 82 s on 4 vCPUs (Intel Xeon).", "r²SCAN single point (16 atoms, 288 k-points): 2.7 min on 4 vCPUs (Intel Xeon).", "Together these used 27 vCPU-minutes."]}}